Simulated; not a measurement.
{"formula": "SnGe7", "space_group": "P-43m", "property": "a calculation that gave no result", "of": {"calculation": "the Boltzmann equation for a metal", "settings": {"spin-orbit": false, "functional": "r2SCAN"}}, "method": {"name": "An attempt at harmonic phonons and their coupling to the electrons by linear response in r²SCAN, without spin–orbit coupling, and then at the Boltzmann equation", "program": "dft"}, "notes": ["The remaining notes are on the crystal's structure and ground state.", "r²SCAN puts grey tin, the reference for Sn, about 0.1 eV per atom too far below white tin, the metal (against the real difference in Mehl et al., arXiv:2010.07168). So a metal's formation energy can be about 0.1 eV too high for each Sn atom, as our fit to measured intermetallics also finds, with a wide scatter. That changes its energy above the hull only where elemental Sn is a competing phase."], "caution": "The crystal's structure or ground state is in some doubt; see the notes after the results.", "structure": {"cell": {"a": 5.795}, "sites": [["Sn", "1a", 0, 0, 0], ["Ge", "3c", 0, 0.5, 0.5], ["Ge", "4e", 0.2584, 0.2584, 0.2584]], "relaxed_in": "r²SCAN", "starting_structure": "an ordered model of a disordered alloy, made by putting other elements into a structure from the Materials Project or the Crystallography Open Database and relaxing it with the learned potential PET-OMat"}, "ground_state": {"method": "r²SCAN", "program": "dft", "energy_above_hull_meV_per_atom": 35, "magnetic_order": "none"}, "notes_on_the_results": {"notes": ["No value is given. The calculation couldn't be completed. There were 2 runs, in which the phonons' mesh, the k-points and the Fermi surface's mesh stood for supercells of the following widths. At 12, 35 and 104 Å, the run couldn't be completed. The run at 17, 35 and 116 Å was the last, and gave no result either.", "The remaining notes are on the crystal's structure and ground state.", "The ground state's bands, in r²SCAN, touch or overlap only slightly, and that functional can close a real gap."]}, "run_times": {"this_calculation": ["r²SCAN single point, 2 runs (8 atoms): 5 s (54 k-points) and 12 s (500 k-points) on 4 vCPUs (AMD EPYC).", "r²SCAN relaxation (8 atoms, 256 k-points, 2 steps): 10 s on 4 vCPUs (AMD EPYC).", "r²SCAN DFPT electron–phonon coupling with its ground state, Boltzmann resistivity and Eliashberg equations, stopped by an error (8 atoms, 6×6×6 k-mesh, 2×2×2 q-mesh): 22 min on 16 vCPUs (AMD EPYC).", "r²SCAN DFPT electron–phonon coupling with its ground state, Boltzmann resistivity and Eliashberg equations, stopped by an error (8 atoms, 6×6×6 k-mesh, 3×3×3 q-mesh): 45 min on 60 vCPUs (Intel Xeon).", "Together these used 51 vCPU-hours."]}}